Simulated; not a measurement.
{"material": "amorphous SiO₂/largely crystalline HfO₂ with an oxide layer of 50% Ba and 50% Y, at 3.6×10¹⁴ cations/cm²", "family": "thinner and thicker dipole layers between amorphous silica and largely crystalline hafnia", "design": {"dopant": "Y", "codopant": "Ba", "share": 50, "cations": 4}, "added_cations_1e14_per_cm2": {"Ba": 1.81, "Y": 1.81}, "method": "Learned potentials made this structure. NEP89 quenched the two films, and PET-MAD relaxed them, and then, with every mass set to 25 u, melted the middle of the stack at 5000 K, held it at 3200 K for 4.5 ps, cooled it to 1400 K in 9 ps and then to 100 K, and relaxed it. r²SCAN at 500 eV (PAW, Γ point, dipole correction) then relaxed it for up to 12 steps, towards 0.12 eV/Å. Atoms tagged 0 stayed where the potentials put them, and those tagged 2 moved as one body. The undoped stacks' and crystalline oxides' values were calculated beforehand in the DFT code, with the same PAW files. A threshold shift is the vacuum step of a blank, which is the same stack with a layer of HfO₂, less this stack's. The blank's layer has as many cations as this one. What HSE06 adds to the blank is taken from a blank with eight. No cell was tested for whether bonds still join the silica to the hafnia.", "check_against_measurements": "At this dose the method failed its check. With La, Al and Y, mean shifts from the blank were 0.165 V off, where predicting no shift gives 0.166, though the three came out in the measured order. From the stack with no layer, which wasn't the check's zero, they were 0.05 V off. The measured values were interpolated or scaled from other doses, and the other elements and quantities are unchecked at this one. No measured shift was compared for Ba. Measured with Y alone, in other stacks: −0.14 V for 0.1 nm of its oxide, and −0.22 V for 0.7 nm (Zheng et al., IEEE Transactions on Electron Devices, 2022).", "limits": "There is no silicon channel, gate metal or fixed charge, and the layer was put at the interface by hand. The potentials have no explicit long-range electrostatics. PET-MAD's energies favour large dipoles more than r²SCAN's do, so it probably exaggerates differences between layers. The slab's free faces can set its gap. The melt's height is fixed by an assumed volume for each oxide, which the added thickness mostly repeats.", "note": "This is one small glass. Its step scatters from glass to glass by 0.6 to 1.2 V, depending on the layer, so only the mean of many is a prediction. A state's shares are as the DFT code divides it among the atoms, and another division would give other shares.", "zero_of_the_shifts": "The blank only adds HfO₂ to HfO₂, which should shift nothing, yet its vacuum step lies 0.21 ± 0.05 V from that of the stack with no layer, for an unknown cause. So the zero of these shifts is unsure by about that much, and those from the blank were mostly more negative than the measured ones.", "threshold_shift_of_all_cells_V": {"mean": -0.535, "standard_error": 0.074, "cells": 128, "mean_from_the_stack_with_no_layer": -0.322}, "r2SCAN": {"vacuum_step_hafnia_less_silica_eV": -0.367, "slab_gap_eV": 4.26, "highest_filled_state_shares": {"Si": 0.0, "O": 0.96, "Hf": 0.04, "Y": 0.0, "Ba": 0.0}, "lowest_empty_state_shares": {"Si": 0.0, "O": 0.4, "Hf": 0.56, "Y": 0.03, "Ba": 0.0}, "threshold_shift_V": -1.591, "largest_force_left_eV_per_angstrom": 0.081, "dopants": {"Ba": {"effective_coordination_number": 4.84, "oxygen_bond_angstrom": 2.669, "share_of_its_oxygens_on_Si": 0.92, "share_of_its_oxygens_on_Hf": 0.33}, "Y": {"effective_coordination_number": 5.57, "oxygen_bond_angstrom": 2.307, "share_of_its_oxygens_on_Si": 0.75, "share_of_its_oxygens_on_Hf": 0.5}}, "Si_O_Si_bridges": 40, "oxygens_on_one_Si": 16, "O_O_bonds": 0}, "structure_from_the_learned_potentials": {"cell_angstrom": [10.5, 10.5, 28.0], "elements": "Si Si Si O Si O Si O O O O Si Si Si Si O O Si O Si Si O O Si O Si O O Si O O Si O Si O Si Si O Si Si Si O O O O O O O O Si O O O O Si O O O O O O O O O O O O O O O O O O Hf Hf O O O O O O O O O Hf O O O O O O O O Hf O O O Hf O Hf O O Hf O Hf Hf Hf O O O Hf O O Hf Hf O O Hf O O Hf Hf O O O Hf Hf O O Hf Hf O Hf O O O O Hf Hf O O Hf O O O O Y Y O Ba O O Ba", "tags": "101111000111011101011101101001101000010001110000010101001001000001010111211112112111222122212111221211221122222222112222112121111211212112121221111111111", "positions_angstrom": [[2.553, 6.94, 11.79], [4.583, 10.281, 6.287], [2.7, 4.818, 14.122], [0.892, 1.074, 11.072], [10.398, 8.421, 12.993], [8.286, 3.803, 10.235], [7.96, 3.932, 8.673], [3.571, 0.845, 5.529], [2.392, 4.998, 7.791], [6.575, 1.235, 15.439], [5.84, 6.806, 9.837], [8.104, 6.968, 11.854], [2.43, 1.911, 6.046], [6.126, 10.198, 15.8], [4.996, 2.41, 10.773], [3.034, 0.412, 9.844], [4.439, 0.126, 7.89], [2.4, 2.005, 15.069], [9.932, 1.533, 7.545], [7.474, 3.829, 11.631], [10.289, 10.426, 10.705], [3.854, 7.748, 12.409], [4.771, 2.489, 9.068], [2.522, 1.021, 11.271], [2.452, 3.212, 13.974], [3.667, 1.329, 8.692], [2.832, 6.678, 10.166], [2.744, 3.464, 5.618], [8.448, 7.494, 6.844], [9.255, 7.208, 13.018], [3.406, 2.4, 11.364], [3.612, 7.319, 6.574], [1.599, 5.358, 15.175], [7.721, 10.218, 6.105], [0.664, 5.128, 5.925], [2.115, 6.365, 8.623], [6.062, 6.389, 8.313], [8.04, 2.936, 12.763], [2.249, 4.91, 6.166], [8.604, 1.15, 8.399], [9.87, 1.815, 5.942], [5.793, 3.761, 11.364], [9.851, 9.75, 12.157], [8.925, 7.281, 10.523], [9.361, 3.34, 5.604], [0.924, 1.578, 5.477], [7.606, 2.42, 8.214], [9.434, 7.773, 8.122], [8.337, 8.736, 5.803], [10.124, 7.653, 9.511], [4.711, 6.505, 7.452], [5.768, 1.09, 11.119], [7.852, 10.403, 7.718], [10.191, 8.844, 14.541], [9.651, 4.77, 6.348], [9.295, 4.494, 7.92], [0.621, 6.416, 9.265], [6.132, 10.405, 5.76], [3.072, 6.178, 5.518], [7.54, 5.451, 12.0], [4.128, 8.732, 5.988], [7.008, 7.414, 7.538], [8.808, 6.131, 6.013], [6.715, 4.896, 8.302], [2.352, 7.602, 7.584], [2.282, 8.727, 15.006], [8.712, 0.802, 5.362], [1.193, 7.776, 12.24], [2.51, 1.845, 7.673], [9.078, 0.66, 9.895], [6.859, 7.851, 12.325], [2.196, 1.75, 18.878], [8.672, 1.738, 22.565], [5.264, 7.079, 18.475], [8.455, 10.189, 18.438], [0.291, 9.105, 9.877], [4.414, 8.822, 19.011], [8.642, 3.488, 20.61], [7.28, 3.692, 16.948], [9.38, 6.926, 16.556], [0.988, 8.724, 22.638], [2.007, 10.206, 17.365], [7.199, 8.564, 18.703], [4.288, 5.101, 14.439], [4.796, 5.226, 21.094], [8.676, 8.73, 22.574], [8.639, 10.477, 20.618], [3.548, 0.913, 14.758], [5.916, 3.479, 20.798], [3.426, 1.73, 22.576], [8.645, 6.988, 20.609], [4.652, 5.219, 19.018], [0.672, 6.982, 20.809], [8.75, 3.328, 18.353], [6.717, 6.073, 14.601], [2.476, 2.58, 16.598], [3.428, 8.721, 22.565], [7.386, 6.979, 22.191], [4.737, 1.822, 18.89], [10.052, 5.234, 21.096], [5.509, 9.306, 14.605], [6.937, 6.193, 17.675], [7.381, 3.484, 22.191], [3.393, 6.959, 20.616], [8.606, 7.069, 18.476], [3.602, 9.591, 13.971], [10.052, 8.729, 21.107], [3.387, 10.483, 20.62], [3.388, 3.47, 20.611], [3.426, 5.217, 22.571], [10.053, 1.731, 21.103], [0.985, 1.732, 22.633], [0.983, 5.232, 22.628], [7.384, 10.481, 22.199], [0.841, 8.888, 16.368], [1.828, 4.739, 18.27], [0.664, 3.481, 20.812], [2.137, 10.477, 22.208], [6.237, 8.727, 22.622], [0.666, 10.479, 20.825], [0.653, 5.489, 16.948], [5.75, 5.244, 16.146], [6.231, 5.23, 22.62], [0.943, 1.291, 15.196], [8.673, 5.238, 22.561], [3.303, 3.523, 18.446], [5.978, 2.114, 17.182], [7.492, 1.523, 18.351], [9.573, 5.231, 18.797], [2.136, 6.973, 22.201], [3.568, 0.11, 18.515], [1.319, 7.286, 17.316], [4.796, 1.731, 21.1], [10.17, 3.315, 16.943], [6.234, 1.736, 22.624], [9.906, 1.694, 18.976], [9.91, 10.448, 16.979], [4.804, 8.725, 21.098], [0.791, 1.529, 17.407], [5.911, 10.48, 20.814], [9.801, 8.697, 18.953], [2.136, 3.477, 22.199], [5.918, 6.976, 20.8], [4.641, 6.774, 16.686], [2.857, 10.378, 12.318], [5.104, 0.069, 17.041], [8.072, 7.71, 15.018], [5.422, 6.071, 12.732], [4.699, 3.639, 16.858], [5.395, 9.221, 10.39], [2.57, 5.507, 12.594], [7.501, 9.459, 16.259], [9.018, 1.425, 14.363]]}, "structure_after_r2SCAN": {"cell_angstrom": [10.5, 10.5, 28.0], "elements": "Si Si Si O Si O Si O O O O Si Si Si Si O O Si O Si Si O O Si O Si O O Si O O Si O Si O Si Si O Si Si Si O O O O O O O O Si O O O O Si O O O O O O O O O O O O O O O O O O Hf Hf O O O O O O O O O Hf O O O O O O O O Hf O O O Hf O Hf O O Hf O Hf Hf Hf O O O Hf O O Hf Hf O O Hf O O Hf Hf O O O Hf Hf O O Hf Hf O Hf O O O O Hf Hf O O Hf O O O O Y Y O Ba O O Ba", "tags": "101111000111011101011101101001101000010001110000010101001001000001010111211112112111222122212111221211221122222222112222112121111211212112121221111111111", "positions_angstrom": [[2.576, 7.003, 11.726], [4.583, 10.281, 6.287], [2.786, 4.877, 13.993], [0.894, 1.113, 11.003], [10.425, 8.448, 12.956], [8.314, 3.77, 10.221], [7.96, 3.932, 8.673], [3.571, 0.845, 5.529], [2.392, 4.998, 7.791], [6.678, 1.355, 15.235], [5.816, 6.777, 9.841], [8.165, 6.99, 11.842], [2.43, 1.911, 6.046], [6.214, 10.326, 15.604], [5.014, 2.427, 10.768], [3.047, 0.4, 9.835], [4.439, 0.126, 7.89], [2.519, 2.07, 14.908], [9.932, 1.533, 7.545], [7.515, 3.839, 11.625], [10.324, 10.434, 10.645], [3.877, 7.823, 12.316], [4.771, 2.489, 9.068], [2.52, 1.03, 11.246], [2.568, 3.279, 13.825], [3.667, 1.329, 8.692], [2.855, 6.719, 10.111], [2.744, 3.464, 5.618], [8.448, 7.494, 6.844], [9.284, 7.231, 13.027], [3.422, 2.395, 11.335], [3.612, 7.319, 6.574], [1.709, 5.431, 15.049], [7.721, 10.218, 6.105], [0.664, 5.128, 5.925], [2.115, 6.365, 8.623], [6.062, 6.389, 8.313], [8.081, 2.976, 12.774], [2.249, 4.91, 6.166], [8.604, 1.15, 8.399], [9.87, 1.815, 5.942], [5.826, 3.781, 11.341], [9.867, 9.743, 12.071], [9.001, 7.33, 10.529], [9.361, 3.34, 5.604], [0.924, 1.578, 5.477], [7.606, 2.42, 8.214], [9.434, 7.773, 8.122], [8.337, 8.736, 5.803], [10.168, 7.682, 9.49], [4.711, 6.505, 7.452], [5.798, 1.114, 11.111], [7.852, 10.403, 7.718], [10.25, 8.954, 14.466], [9.651, 4.77, 6.348], [9.295, 4.494, 7.92], [0.625, 6.412, 9.253], [6.132, 10.405, 5.76], [3.072, 6.178, 5.518], [7.602, 5.475, 11.908], [4.128, 8.732, 5.988], [7.008, 7.414, 7.538], [8.808, 6.131, 6.013], [6.715, 4.896, 8.302], [2.352, 7.602, 7.584], [2.321, 8.761, 14.946], [8.712, 0.802, 5.362], [1.2, 7.796, 12.172], [2.51, 1.845, 7.673], [9.072, 0.65, 9.883], [6.902, 7.889, 12.204], [2.356, 1.861, 18.703], [8.88, 1.865, 22.356], [5.485, 7.257, 18.232], [8.603, 10.349, 18.264], [0.352, 9.141, 9.791], [4.598, 8.947, 18.796], [8.849, 3.616, 20.402], [7.372, 3.9, 16.868], [9.697, 7.183, 16.425], [1.195, 8.851, 22.43], [2.075, 10.265, 17.268], [7.388, 8.691, 18.584], [4.368, 5.189, 14.28], [5.004, 5.353, 20.886], [8.883, 8.857, 22.366], [8.847, 10.604, 20.41], [3.64, 0.953, 14.602], [6.124, 3.607, 20.59], [3.634, 1.858, 22.368], [8.852, 7.115, 20.4], [4.975, 5.356, 18.775], [0.879, 7.11, 20.6], [8.906, 3.45, 18.166], [6.77, 6.121, 14.376], [2.626, 2.646, 16.433], [3.635, 8.848, 22.356], [7.593, 7.106, 21.982], [4.913, 1.94, 18.684], [10.259, 5.361, 20.887], [5.587, 9.383, 14.458], [7.177, 6.582, 17.15], [7.588, 3.611, 21.982], [3.6, 7.087, 20.408], [8.806, 7.226, 18.303], [3.638, 9.598, 13.899], [10.26, 8.856, 20.899], [3.594, 10.61, 20.411], [3.595, 3.598, 20.402], [3.633, 5.344, 22.362], [10.26, 1.859, 20.894], [1.193, 1.859, 22.424], [1.19, 5.359, 22.42], [7.591, 10.608, 21.99], [0.885, 8.888, 16.339], [2.009, 4.818, 18.154], [0.872, 3.609, 20.604], [2.344, 10.605, 22.0], [6.444, 8.854, 22.414], [0.873, 10.606, 20.616], [0.839, 5.594, 16.852], [5.813, 5.36, 15.944], [6.438, 5.358, 22.411], [1.049, 1.399, 15.045], [8.88, 5.365, 22.353], [3.475, 3.601, 18.25], [6.128, 2.251, 16.979], [7.658, 1.655, 18.125], [9.727, 5.37, 18.583], [2.343, 7.101, 21.993], [3.696, 0.218, 18.316], [1.575, 7.338, 17.271], [5.003, 1.858, 20.892], [10.318, 3.437, 16.789], [6.441, 1.864, 22.415], [10.054, 1.797, 18.79], [10.004, 10.582, 16.793], [5.011, 8.852, 20.889], [0.929, 1.62, 17.228], [6.119, 10.608, 20.606], [10.005, 8.827, 18.71], [2.344, 3.605, 21.991], [6.125, 7.103, 20.591], [4.732, 6.901, 16.505], [2.776, 10.374, 12.29], [5.202, 0.205, 16.839], [8.077, 7.71, 15.054], [5.458, 6.112, 12.514], [4.812, 3.719, 16.619], [5.489, 9.263, 10.362], [2.625, 5.554, 12.473], [7.588, 9.603, 16.099], [9.149, 1.261, 14.182]]}, "run_times": ["melt and quench of 2 cells with the learned potential PET-MAD, 64 runs (153 atoms): 1,870 to 5,090 s each on 4 vCPUs (AMD EPYC, Intel Xeon).", "r²SCAN relaxation, 128 runs (153 atoms): 103 to 1,250 s each on 16 vCPUs (AMD EPYC, Intel Xeon).", "HSE06 single point, 4 runs (153 atoms): 381 to 768 s each on 16 vCPUs (AMD EPYC, Intel Xeon)."]}